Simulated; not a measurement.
{"formula": "ZnGeAsP", "space_group": "R3m", "property": "Bader charges", "method": {"name": "r²SCAN, with Bader's analysis of the density", "program": "our DFT code", "known_error": "In our tests on over 100 crystals, our DFT code's and VASP's mean charges of an element differed by 0.01 e in the median, and by about 0.3 e at most, in perchlorates, where our DFT code's match a calculation with all the electrons."}, "notes": ["A Bader charge is not an oxidation state: in a salt it's usually smaller, and in an alloy it also counts how the atoms share the space.", "Our own script averages the atoms' charges, and gives any maximum of the density on a bond between two like atoms of a non-metal or metalloid to those atoms.", "Electrons between the atoms, as in an electride, count as an atom's unless the density has a maximum there."], "caution": "The crystal's structure or ground state is in some doubt; see the notes after the results.", "structure": {"cell": {"a": 3.927, "c": 19.224}, "sites": [["Zn", "3a", 0, 0, 0], ["Ge", "3a", 0, 0, 0.4774], ["As", "3a", 0, 0, 0.8661], ["P", "3a", 0, 0, 0.3593]], "relaxed_in": "r²SCAN", "starting_structure": "a calculated one from the Alexandria database"}, "values": {"mean_charges_e": {"Zn": 0.63, "Ge": 0.55, "As": -0.43, "P": -0.75}, "mean_basin_volumes_Å3": {"Zn": 14.8, "Ge": 18.8, "As": 27.1, "P": 24.9}}, "ground_state": {"method": "r²SCAN", "program": "our DFT code", "energy_above_hull_meV_per_atom": 48, "magnetic_order": "none"}, "notes_on_the_results": {"notes": ["The remaining notes are on the crystal's structure and ground state.", "Another structure of this formula, one from the Materials Project in space group I2_12_12_1, lies 41 meV per atom below the crystal.", "The ground state's bands, in r²SCAN, touch or overlap only slightly, and that functional can close a real gap."]}, "run_times": {"this_property": ["Our DFT code, r²SCAN single point with Bader charges (4 atoms, 2,916 k-points): 28 s on 4 vCPUs (AMD EPYC)."]}}